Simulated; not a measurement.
{"formula": "Pb8O5(AsO4)2", "space_group": "C2/m", "property": "refractive index and optical absorption", "method": {"name": "r²SCAN by independent particles, moved to HSE06's gap, without excitons, local fields, phonons or spin–orbit coupling", "program": "dft", "known_error": "In our tests on 54 crystals with direct gaps over 1.2 eV, it missed the refractive index measured below the gap by 3% on average, while Abbe numbers were about a quarter too high, and absorption near the edge was often only half the measured."}, "notes": ["If p, d or f levels of Pb form a band edge, spin–orbit coupling mixes them, which can brighten a weak or forbidden transition, though not one that parity forbids, and can shrink the spread between polarisations.", "The onsets share the error of HSE06's gap. In our tests on 150 semiconductors to which it gave 1 to 4 eV, HSE06 missed the measured gap by 0.3 eV on average, and was up to about 1 eV too narrow in ionic ones.", "The remaining notes are on the crystal's structure and ground state.", "The gap in r²SCAN is typically 20 to 30% too narrow, by our tests.", "With spin–orbit coupling a gap in r²SCAN is usually too narrow, so it needn't be nearer the real one than the gap without."], "caution": "Some of these results are doubtful; see the notes after them.", "structure": {"cell": {"a": 10.846, "b": 10.513, "c": 14.744, "beta": 98.08}, "sites": [["Pb", "4i", 0.0679, 0, 0.217], ["Pb", "4i", 0.1729, 0, 0.6168], ["Pb", "4i", 0.2386, 0, 0.9831], ["Pb", "4i", 0.4271, 0, 0.8009], ["Pb", "8j", 0.0856, 0.2536, 0.4027], ["Pb", "8j", 0.1905, 0.233, 0.7957], ["As", "4g", 0, 0.2469, 0], ["As", "4i", 0.3432, 0, 0.4048], ["O", "4i", 0.1878, 0, 0.367], ["O", "4i", 0.2286, 0, 0.8337], ["O", "4i", 0.3621, 0, 0.5205], ["O", "8j", 0.0318, 0.1409, 0.7093], ["O", "8j", 0.0747, 0.1532, 0.931], ["O", "8j", 0.0974, 0.3674, 0.6388], ["O", "8j", 0.1046, 0.338, 0.067], ["O", "8j", 0.1869, 0.3586, 0.3052]], "relaxed_in": "r²SCAN", "starting_structure": "a measured one from the Crystallography Open Database"}, "values": {"refractive_index_at_long_wavelengths": 2.19, "electronic_permittivity": 4.78, "refractive_index_at_589_nm": 2.28, "refractive_index_at_589_nm_by_polarisation": {"at 43° from a": 2.26, "along b": 2.27, "at 35° from c": 2.31}, "birefringence_at_long_wavelengths": 0.034, "birefringence_at_589_nm": 0.044, "abbe_number": 16, "onset_of_direct_absorption_at_1_per_μm_eV": 3.44, "onset_above_band_gap_eV": 0.3, "onset_of_direct_absorption_at_10_per_μm_eV": 4.13, "direct_absorption_at_589_nm_per_μm": 0, "efficiency_of_an_ideal_solar_cell_0.5_μm_thick_by_direct_absorption_percent": 1.3}, "ground_state": {"method": "r²SCAN", "program": "dft", "energy_above_hull_meV_per_atom": 0, "magnetic_order": "none"}, "notes_on_the_results": {"notes": ["Every transition is moved up by 0.56 eV, which makes the least direct gap 3.35 eV, as in HSE06. The band gap in HSE06 is 3.14 eV, and without phonons nothing is absorbed between the two.", "The transition across r²SCAN's least direct gap, at Γ, is weak: its Kane energy 2|p|²/m is 0.31 eV, as a mean over polarisations. The first transition at that point whose mean Kane energy is 1 eV or more lies 0.05 eV higher.", "Some polarisation reaches 1 per μm at 3.39 eV, and at 3.75 eV all of them do, a spread of 0.35 eV. The first polarisation lies at 3° from c and the last nearly perpendicular to the bc plane, 88° apart.", "Up to 10 eV, the mean ε₂, smoothed by 0.1 eV, has a peak of 6.3 at 5.9 eV.", "Sunlight (AM1.5G) offers 1.2 mA/cm² above the band gap of 3.14 eV, of which a film 500 nm thick on a mirror, with no reflection at its front, absorbs 0.5 by direct transitions. With only the radiative loss of a perfect absorber with that gap, a film's efficiency would be 1.3%.", "Spin–orbit coupling, which is left out, narrows the least direct gap by 0.14 eV, and may move the onsets by as much.", "The remaining notes are on the crystal's structure and ground state.", "The ground state's band edges weren't searched for again with spin–orbit coupling, so its gap with that may be too wide."]}, "run_times": {"this_property": ["HSE06 single point with band energies (46 atoms, 16 k-points, bands at 4 k-points): 61 s on 32 vCPUs (AMD EPYC).", "r²SCAN single point with independent-particle optics (46 atoms, 24 k-points, 12-point k-mesh for the optics, 384 bands, k·p interpolation between the k-points): 67 s on 16 vCPUs (AMD EPYC).", "r²SCAN single point with independent-particle optics (46 atoms, 24 k-points, 1 k-point for the optics, 79 empty bands): 47 s on 16 vCPUs (AMD EPYC).", "Together these used 63 vCPU-minutes."]}}